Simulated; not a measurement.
{"subject": "A step of wet etching: the Si–Si bond of Si(SiH₃)₂F–SiH₃, attacked in water by H₂O₂, as an oxidant, with 3 further water molecules", "context": "The cluster is a free molecule that stands for one site of silicon, with no lattice to hold it. The etchant is met in peroxide baths. Clusters and etchants are crossed systematically, so this needn't be a workable etch, and one step's rate isn't a film's etch rate.", "cluster_smiles": "F[Si:1]([SiH3])([SiH3])[SiH3:2]", "etchant_smiles": "[OH:3][OH:4]", "numbered_atoms": "1 is the centre, 2 leaves it, and 3 or an atom like it attacks, and parts from 4. Protons on N, O, S and halogens are free to move, so the names are of the starting forms.", "total_charge": 0, "method": {"search": "A learned potential (OrbMol-v2), with a correction for the solvent that we fitted to DFT, searched at random for the complexes, intermediates and saddles, with protons passing directly or by way of the other molecules. It kept only paths on which the named etchant breaks the named bond, though a water may bind the centre too, and which leave the cluster's other bonds whole. So an attack by another of the molecules, on another bond or on a capping group may be faster. Most of that search ran on a quicker network that we taught to copy the potential, which then refined the lowest. All structures are closed shells, so no path by way of radicals, or of the solid's own electrons and holes, was searched.", "structures_and_vibrations": "B3LYP-D4 in PySCF, in a C-PCM continuum of water with SMD's radii (but at least 2 Å for metals), then converged the lowest candidates, followed each saddle downhill to both its ends by relaxations in short steps, and gave the vibrations, by differences of its forces. Its basis is def2-SVP on H to F, and def2-TZVP on heavier atoms without the main groups' f functions, with diffuse functions on N, chalcogens and halogens. Every structure, vibration and energy here is from DFT or beyond. ", "energies": "Final energies are single points by PySCF, in the def2-TZVPD basis with density fitting, in SMD's continuum of water at 25 °C, with SMD18's radii for Br and I and at least 2 Å for each metal. Elements past Kr have def2's scalar-relativistic core potentials, and there is no other relativity, no spin–orbit coupling and no counterpoise correction. The second continuum is C-PCM, with 1.2 times the van der Waals radii (1.32 Å for H, and at least 2.4 Å for metals) and no surface tensions. The values in a vacuum are on the same structures. There most ions with two or more negative charges don't bind their last electrons, which only the basis holds in. CCSD(T) is a composite estimate of its basis limit in a vacuum, with ωB97M-V's solvation energy added: Hartree–Fock in quadruple zeta, MP2's correlation extrapolated from triple and quadruple zeta (both by PySCF), and Psi4's DLPNO-CCSD(T) less its local MP2 in triple zeta, with its normal cut-offs, but for a tight one on pairs and looser ones on triples. The bases are jun-cc-pV(n+d)Z for H, B to F and Al to Cl, cc-pwCVnZ for the d block, and aug-cc-pwCVnZ less its highest diffuse shell for the heavier p block, with core potentials from Cu on. The d block's outer cores and the heavier p block's d shells are correlated, and other cores are frozen. On 14 small reactions of ours, the local approximation was 0.014 eV (0.6% of their mean size) from canonical CCSD(T) on average, and at most 0.04 eV (3%), and bound every complex a little too weakly.", "charges_and_bond_orders": "Charges, Wiberg's bond orders (both in intrinsic atomic orbitals) and frontier levels are ωB97M-V's in SMD. Atoms are numbered by their lines in that point's own structure, and angles are in degrees.", "free_energies": "A free energy adds to each method's energy the zero-point and thermal terms of a rigid rotor and harmonic oscillator, with Grimme's free-rotor entropy for soft modes, at 1 mol/L. Each state is the lowest arrangement that was found for it, with no symmetry number or entropy of conformers, so values are for one bond. Changes of conformer and of hydrogen bonds, the moves of protons away from an intermediate's centre or within the reactants' and products' complexes, and a metal's uptake of water are all taken to be fast.", "barriers_and_rates": "The barrier is the largest rise in free energy along the path, from the separate reactants, their complex, or any intermediate that is reached before that rise's top. B3LYP-D4, with estimated thermal terms, judges which minima off the path are so reached. But where such a minimum seemed deep enough to raise the barrier, and its way in lay within about 30 kJ/mol of that top, ωB97M-V at 25 °C settles it for all methods. Every method's barrier is along the path that is lowest by ωB97M-V, which needn't be its own lowest. Rates are Eyring's, with no tunnelling or recrossing. The continuum is that of pure water at 25 °C at every temperature, which is a rough stand-in for a hot or concentrated bath, and its own entropy is counted in the energy. Bringing molecules together costs a gas's entropy here, so a barrier from the separate reactants probably grows too fast with temperature, by roughly 15 kJ/mol in 100 K, and these rates give no reliable activation energy."}, "known_errors": "These calculations missed their check against measurements, in every method. On 31 measured rates of molecules in water, ωB97M-V's barriers are 13 kJ/mol (17%) off on average, which is over a hundredfold in rate. It orders 49 of 53 clearly different pairs of molecules' rates rightly, but its differences are about as far off as the measured ones are large. Against 19 etch rates of Si, Ge and their compounds, each taken as one site's barrier, it's 27 kJ/mol (30%) off, and orders only 16 of 21 clear pairs rightly, so it doesn't predict selectivities. Its 22 activation energies are 30 kJ/mol (51%) too low on average. No molecule tested an oxidation, fluoride's attack on Si, or any bond of Si or Ge but Si–O, and nothing tested HfO₂, ZrO₂, a low-k film or any III–V compound but AlN. For Si–Si and Si–H bonds, ωB97M-V's barriers are 4 kJ/mol (5%) off on average against five etch rates of silicon, in baths with no oxidant. In our oxidations by peroxides, ωB97M-V is on average 14 kJ/mol (about 12% of the barrier) above CCSD(T) at 100 highest saddles whose O–O is over 1.7 Å, by up to 49, but on average level with it at 292 shorter ones. So a barrier with a long O–O is probably too high, and its choice between two mechanisms with unlike O–O lengths is unreliable. The products' complex is the lowest oxidised form that was found, which may lie further steps beyond the last saddle. In our own tests, three new searches in place of the one, with an earlier and less thorough way of following them up, moved 102 barriers by 4 kJ/mol (6%) on average, 13 of them by over 10, and by at most 26. Converging and vibrating the structures again in a triple-zeta basis on every atom moved 21 smaller cases' barriers by 1.2 kJ/mol (1.4%) on average, and by at most 4. The forces leave out the grid's response. Adding it, on a finer grid, moved 34 structures' free energies by 0.3 kJ/mol on average (0.4% of a typical barrier), and by at most 3.", "separate_reactants": {"about": "The zero of every level is the cluster alone at 1 mol/L, and the etchant together with its waters at 1 mol/L, each in the continuum.", "cluster": {"centre": "Si2", "centre's_charge": 0.55, "centre's_neighbours": [{"atoms": "Si2–Si5", "group": "SiH₃, which leaves", "length_ang": 2.353, "bond_order": 0.97, "charge": 0.38}, {"atoms": "Si2–F1", "group": "F", "length_ang": 1.655, "bond_order": 0.59, "charge": -0.59, "hydrogen_bonds_accepted": 0, "angle_from_the_leaving_atom": 108}, {"atoms": "Si2–Si3", "group": "SiH₃", "length_ang": 2.353, "bond_order": 0.97, "charge": 0.38, "angle_from_the_leaving_atom": 111}, {"atoms": "Si2–Si4", "group": "SiH₃", "length_ang": 2.353, "bond_order": 0.97, "charge": 0.38, "angle_from_the_leaving_atom": 111}], "highest_filled_eV": -9.659, "lowest_empty_eV": 0.557}, "etchant_with_its_waters": {"molecules": "H₂O₂ + 3 H₂O", "highest_filled_eV": -10.452}}, "mechanism": "oxidation in several steps", "lowest_path_found": [{"point": "the reactants' complex", "molecules": "Si₄H₉F + H₂O₂ + 3 H₂O", "free_energy_at_25_C_kJ_per_mol": {"ωB97M-V": 25.5, "PBE0-D3(BJ)": 31.5, "r²SCAN-D4": 28.8, "LC-ωPBE-D3(BJ)": 29.0, "ωB97M-V in C-PCM": 26.4}, "energy_without_thermal_terms_by_ωB97M-V_kJ_per_mol": -31.6, "centre": "Si2", "centre's_charge": 0.54, "centre's_neighbours": [{"atoms": "Si2–Si5", "group": "SiH₃, which leaves", "length_ang": 2.353, "bond_order": 0.97, "charge": 0.4}, {"atoms": "Si2–F1", "group": "F", "length_ang": 1.672, "bond_order": 0.55, "charge": -0.61, "hydrogen_bonds_accepted": 0, "angle_from_the_leaving_atom": 105}, {"atoms": "Si2–Si3", "group": "SiH₃", "length_ang": 2.353, "bond_order": 0.97, "charge": 0.39, "angle_from_the_leaving_atom": 115}, {"atoms": "Si2–Si4", "group": "SiH₃", "length_ang": 2.358, "bond_order": 0.97, "charge": 0.39, "angle_from_the_leaving_atom": 114}]}, {"point": "saddle 1", "what": "Between the two ends of its descents, Si2–O6 forms and H20 moves from O6 to O9.", "unstable_mode_per_cm": "378i", "that_mode_mostly_changes": ["O6–H20", "O9–H20"], "free_energy_at_25_C_kJ_per_mol": {"ωB97M-V": 41.6, "PBE0-D3(BJ)": 43.8, "r²SCAN-D4": 35.2, "LC-ωPBE-D3(BJ)": 41.5, "ωB97M-V in C-PCM": 50.1}, "energy_without_thermal_terms_by_ωB97M-V_kJ_per_mol": -4.9, "note": "By ωB97M-V, with the thermal terms, it lies under a neighbouring minimum, and so is no barrier from that side.", "centre": "Si2", "centre's_charge": 0.57, "centre's_neighbours": [{"atoms": "Si2–Si5", "group": "SiH₃, which leaves", "length_ang": 2.358, "bond_order": 0.94, "charge": 0.36}, {"atoms": "Si2–F1", "group": "F", "length_ang": 1.767, "bond_order": 0.42, "charge": -0.67, "hydrogen_bonds_accepted": 0, "angle_from_the_leaving_atom": 91}, {"atoms": "Si2–Si3", "group": "SiH₃", "length_ang": 2.352, "bond_order": 0.96, "charge": 0.37, "angle_from_the_leaving_atom": 121}, {"atoms": "Si2–Si4", "group": "SiH₃", "length_ang": 2.352, "bond_order": 0.95, "charge": 0.38, "angle_from_the_leaving_atom": 119}, {"atoms": "Si2–O6", "group": "O(O)", "length_ang": 2.018, "bond_order": 0.34, "charge": -0.47, "hydrogen_bonds_accepted": 1, "angle_from_the_leaving_atom": 85}], "other_changing_bonds": [{"atoms": "O6–H20", "length_ang": 1.268, "bond_order": 0.36}, {"atoms": "O9–H20", "length_ang": 1.156, "bond_order": 0.47}]}, {"point": "intermediate 1", "what": "an adduct", "molecules": "Si₄H₁₀O₂F⁻ + H₃O⁺ + 2 H₂O", "free_energy_at_25_C_kJ_per_mol": {"ωB97M-V": 47.6, "PBE0-D3(BJ)": 50.3, "r²SCAN-D4": 41.5, "LC-ωPBE-D3(BJ)": 48.7, "ωB97M-V in C-PCM": 59.0}, "energy_without_thermal_terms_by_ωB97M-V_kJ_per_mol": -5.5, "centre": "Si2", "centre's_charge": 0.59, "centre's_neighbours": [{"atoms": "Si2–Si5", "group": "SiH₃, which leaves", "length_ang": 2.36, "bond_order": 0.93, "charge": 0.35}, {"atoms": "Si2–F1", "group": "F", "length_ang": 1.789, "bond_order": 0.4, "charge": -0.68, "hydrogen_bonds_accepted": 0, "angle_from_the_leaving_atom": 89}, {"atoms": "Si2–Si3", "group": "SiH₃", "length_ang": 2.353, "bond_order": 0.95, "charge": 0.36, "angle_from_the_leaving_atom": 121}, {"atoms": "Si2–Si4", "group": "SiH₃", "length_ang": 2.353, "bond_order": 0.95, "charge": 0.37, "angle_from_the_leaving_atom": 120}, {"atoms": "Si2–O6", "group": "O(O)", "length_ang": 1.939, "bond_order": 0.4, "charge": -0.51, "hydrogen_bonds_accepted": 1, "angle_from_the_leaving_atom": 86}]}, {"point": "saddle 2", "what": "Between the two ends of its descents, Si5–O7 forms, Si2–Si5 breaks, O6–O7 breaks and H23 moves from O8 to O6.", "unstable_mode_per_cm": "148i", "that_mode_mostly_changes": ["Si5–O7", "O6–O7", "O6–H23"], "free_energy_at_25_C_kJ_per_mol": {"ωB97M-V": 73.3, "PBE0-D3(BJ)": 64.4, "r²SCAN-D4": 39.8, "LC-ωPBE-D3(BJ)": 87.3, "ωB97M-V in C-PCM": 84.1}, "energy_without_thermal_terms_by_ωB97M-V_kJ_per_mol": 16.0, "centre": "Si2", "centre's_charge": 0.74, "centre's_neighbours": [{"atoms": "Si2–Si5", "group": "SiH₃, which leaves", "length_ang": 2.46, "bond_order": 0.73, "charge": 0.27}, {"atoms": "Si2–F1", "group": "F", "length_ang": 1.783, "bond_order": 0.39, "charge": -0.62, "hydrogen_bonds_accepted": 1, "angle_from_the_leaving_atom": 163}, {"atoms": "Si2–Si3", "group": "SiH₃", "length_ang": 2.353, "bond_order": 0.93, "charge": 0.32, "angle_from_the_leaving_atom": 96}, {"atoms": "Si2–Si4", "group": "SiH₃", "length_ang": 2.361, "bond_order": 0.92, "charge": 0.3, "angle_from_the_leaving_atom": 94}, {"atoms": "Si2–O7", "group": "O(O)", "length_ang": 1.74, "bond_order": 0.63, "charge": -0.55, "hydrogen_bonds_accepted": 0, "angle_from_the_leaving_atom": 74}], "other_changing_bonds": [{"atoms": "Si5–O7", "length_ang": 2.585, "bond_order": 0.11}, {"atoms": "O6–O7", "length_ang": 1.552, "bond_order": 0.87}, {"atoms": "O6–H23", "length_ang": 1.551, "bond_order": 0.17}, {"atoms": "O8–H23", "length_ang": 1.026, "bond_order": 0.66}], "other_imaginary_modes_counted_as_real_per_cm": ["19i"]}, {"point": "the products' complex", "molecules": "Si₄H₉OF + 4 H₂O", "free_energy_at_25_C_kJ_per_mol": {"ωB97M-V": -498.3, "PBE0-D3(BJ)": -468.9, "r²SCAN-D4": -484.3, "LC-ωPBE-D3(BJ)": -486.3, "ωB97M-V in C-PCM": -498.6}, "energy_without_thermal_terms_by_ωB97M-V_kJ_per_mol": -558.8, "centre": "Si2", "centre's_charge": 1.11, "centre's_neighbours": [{"atoms": "Si2–Si5", "group": "SiH₃(O), which leaves", "length_ang": 3.19, "bond_order": 0, "charge": 1.03}, {"atoms": "Si2–F1", "group": "F", "length_ang": 1.652, "bond_order": 0.58, "charge": -0.6, "hydrogen_bonds_accepted": 0}, {"atoms": "Si2–Si3", "group": "SiH₃", "length_ang": 2.352, "bond_order": 0.94, "charge": 0.35}, {"atoms": "Si2–Si4", "group": "SiH₃", "length_ang": 2.355, "bond_order": 0.93, "charge": 0.34}, {"atoms": "Si2–O7", "group": "O(Si)", "length_ang": 1.637, "bond_order": 0.75, "charge": -1.0, "hydrogen_bonds_accepted": 0}]}], "barrier": {"at_25_C_kJ_per_mol": {"ωB97M-V": 73.3, "PBE0-D3(BJ)": 64.4, "r²SCAN-D4": 41.5, "LC-ωPBE-D3(BJ)": 87.3, "ωB97M-V in C-PCM": 84.1}, "range_over_the_methods_kJ_per_mol": 45.8, "that_range_as_percent_of_ωB97M-V's_barrier": 62, "by_ωB97M-V_it_runs": "from the separate reactants to saddle 2", "its_parts_by_ωB97M-V_kJ_per_mol": {"energy_in_a_vacuum": -4.0, "the_continuum": 20.0, "zero_point_energy": 1.3, "thermal_enthalpy": -2.0, "minus_T_times_entropy": 58.0}, "the_same_rise_by_the_structures'_B3LYP-D4_kJ_per_mol": 75.8}, "rates": [{"celsius": 25, "barrier_by_ωB97M-V_kJ_per_mol": 73.3, "log10_of_the_rate_per_second_with_1_mol_per_L_of_etchant": {"ωB97M-V": 0.0, "PBE0-D3(BJ)": 1.5, "r²SCAN-D4": 5.5, "LC-ωPBE-D3(BJ)": -2.5, "ωB97M-V in C-PCM": -1.9}, "log10_of_the_dilute_rate_constant_from_the_separate_reactants_by_ωB97M-V_L_per_mol_s": 0.0}, {"celsius": 80, "barrier_by_ωB97M-V_kJ_per_mol": 84.4, "log10_of_the_rate_per_second_with_1_mol_per_L_of_etchant": {"ωB97M-V": 0.4, "PBE0-D3(BJ)": 1.7, "r²SCAN-D4": 5.3, "LC-ωPBE-D3(BJ)": -1.7, "ωB97M-V in C-PCM": -1.2}}], "net_reaction": {"about": "That bond's reaction with the neutral reagent, between separate molecules in the continuum with no explicit water, each at 1 mol/L but for water, which is pure. The path's own products may differ from these, as by taking up water. Against eight measured equilibria, ωB97M-V's net reactions are 28 kJ/mol (109%) too favourable for the four in which HF replaces a borate's OH, and 6 (47%) off on average for the rest.", "smiles": "F[Si]([SiH3])([SiH3])[SiH3] + OO >> F[Si]([SiH3])([SiH3])O[SiH3] + O", "free_energy_at_25_C_kJ_per_mol": {"ωB97M-V": -517.8, "PBE0-D3(BJ)": -490.4, "r²SCAN-D4": -504.8, "LC-ωPBE-D3(BJ)": -506.5, "CCSD(T)": -526.7, "ωB97M-V in C-PCM": -520.0}, "energy_without_thermal_terms_by_ωB97M-V_kJ_per_mol": -533.5}, "starts_in_the_search": 9065, "series": ["Si–SiH₃, with F or SiH₃ on the centre, in which what changes is the number of SiH₃ groups on the centre", "MF with three M′H₃ groups, one of which leaves, in which what changes is the elements M and M′", "Si(SiH₃)₂F–SiH₃ with each etchant"], "structures_ang": {"the separate cluster": ["F -0.665 1.652 -1.387", "Si -0.177 0.442 -0.370", "Si -0.262 -1.583 -1.567", "Si 2.020 0.928 0.317", "Si -1.659 0.408 1.457", "H 0.639 -1.534 -2.748", "H 0.185 -2.668 -0.656", "H -1.647 -1.870 -2.024", "H 2.937 0.975 -0.852", "H 2.462 -0.149 1.241", "H 2.073 2.232 1.028", "H -1.228 -0.676 2.378", "H -1.630 1.705 2.182", "H -3.047 0.138 1.001"], "the reactants' complex": ["F -3.463 1.036 -1.392", "Si -1.867 0.606 -1.133", "Si -1.526 0.973 1.166", "Si -1.793 -1.672 -1.737", "Si -0.629 2.011 -2.558", "O 0.778 0.112 -0.742", "O 1.456 -1.148 -0.879", "O 0.880 -2.237 1.553", "O 2.045 -0.112 2.934", "O 2.477 1.468 0.757", "H -0.447 1.961 1.411", "H -1.184 -0.293 1.863", "H -2.780 1.503 1.771", "H -3.165 -2.088 -2.142", "H -1.371 -2.527 -0.600", "H -0.883 -1.911 -2.885", "H -1.555 2.945 -3.260", "H 0.351 2.829 -1.800", "H 0.094 1.225 -3.590", "H 1.436 0.672 -0.228", "H 1.239 -1.604 -0.024", "H 1.228 -3.127 1.725", "H -0.081 -2.310 1.672", "H 1.381 0.282 3.521", "H 1.596 -0.886 2.524", "H 2.381 0.938 1.590", "H 3.401 1.354 0.485"], "saddle 1": ["F 2.603 -0.101 1.854", "Si 1.419 0.411 0.647", "Si -0.345 -0.178 2.087", "Si 2.226 2.620 0.617", "Si 2.275 -1.148 -0.900", "O 0.129 0.905 -0.825", "O -0.686 2.051 -0.472", "O -3.838 0.046 -0.451", "O -1.550 -0.679 -1.563", "O -1.010 -3.073 -0.566", "H -1.693 0.289 1.666", "H -0.096 0.342 3.461", "H -0.416 -1.665 2.200", "H 3.691 2.624 0.891", "H 1.595 3.458 1.676", "H 2.017 3.314 -0.683", "H 3.665 -0.754 -1.267", "H 2.357 -2.496 -0.273", "H 1.505 -1.284 -2.165", "H -0.736 0.063 -1.211", "H -0.494 2.665 -1.203", "H -3.626 0.346 0.448", "H -4.238 0.819 -0.881", "H -2.426 -0.399 -1.158", "H -1.334 -1.586 -1.191", "H -0.346 -3.565 -1.075", "H -0.647 -3.024 0.334"], "intermediate 1": ["F 2.576 -0.151 1.811", "Si 1.395 0.446 0.606", "Si -0.344 -0.180 2.063", "Si 2.288 2.619 0.729", "Si 2.274 -1.094 -0.951", "O 0.179 0.979 -0.807", "O -0.648 2.107 -0.404", "O -1.064 -2.962 -0.646", "O -1.556 -0.596 -1.627", "O -3.775 0.250 -0.565", "H -1.709 0.256 1.661", "H -0.101 0.330 3.442", "H -0.389 -1.671 2.169", "H 3.766 2.562 0.920", "H 1.747 3.378 1.894", "H 2.037 3.445 -0.485", "H 3.684 -0.725 -1.263", "H 2.308 -2.461 -0.359", "H 1.549 -1.190 -2.248", "H -0.793 0.070 -1.286", "H -0.409 2.776 -1.068", "H -0.390 -3.451 -1.145", "H -0.720 -2.917 0.261", "H -2.435 -0.292 -1.221", "H -1.352 -1.516 -1.252", "H -4.504 -0.389 -0.613", "H -3.616 0.377 0.385"], "saddle 2": ["F 0.357 -0.808 -1.766", "Si 1.005 0.245 -0.482", "Si 3.034 0.671 -1.595", "Si -0.612 1.932 -0.816", "Si 1.718 1.146 1.693", "O 0.354 -2.459 0.211", "O 0.877 -1.067 0.654", "O -2.128 -1.967 0.634", "O -2.419 -1.005 -1.732", "O -2.178 -0.098 2.412", "H 3.550 2.018 -1.221", "H 4.066 -0.323 -1.181", "H 2.951 0.621 -3.083", "H -0.010 3.254 -0.482", "H -1.139 2.023 -2.207", "H -1.782 1.747 0.088", "H 2.140 2.576 1.551", "H 2.863 0.456 2.357", "H 0.611 1.168 2.703", "H -1.473 -0.987 -1.986", "H 0.387 -2.369 -0.765", "H -2.355 -1.569 -0.284", "H -1.148 -2.252 0.538", "H -2.848 -1.608 -2.360", "H -1.308 0.330 2.490", "H -2.360 -0.458 3.296", "H -2.155 -1.219 1.332"], "the products' complex": ["F -3.288 1.205 -1.194", "Si -1.684 1.000 -0.859", "Si -0.949 3.108 -0.118", "Si -0.763 0.118 -2.839", "Si -1.613 -1.601 0.987", "O 1.114 0.727 -0.442", "O -1.679 -0.076 0.375", "O 1.450 0.615 2.246", "O 2.242 -2.010 2.089", "O 2.031 -1.867 -0.647", "H -2.089 4.063 -0.041", "H -0.336 3.005 1.231", "H 0.052 3.663 -1.064", "H -0.214 -1.240 -2.601", "H -1.807 0.017 -3.896", "H 0.320 1.000 -3.345", "H -2.993 -2.111 1.172", "H -0.924 -1.553 2.295", "H -0.879 -2.493 0.059", "H 1.241 0.772 0.543", "H 1.308 -2.405 -1.003", "H 0.593 0.677 2.695", "H 1.702 -0.341 2.299", "H 2.153 -2.069 1.104", "H 1.747 1.358 -0.815", "H 1.576 -2.621 2.439", "H 1.688 -0.940 -0.671"]}, "run_times": ["search by a learned potential (OrbMol-v2) plus a model of solvation (27 atoms): 841 s on 32 vCPUs (AMD EPYC).", "convergence of saddles, with the descents to their ends, by B3LYP-D4 in C-PCM water, in PySCF, 3 runs (27 atoms): 1,156 to 1,610 s each on 8 vCPUs (AMD EPYC).", "relaxation of the lowest candidates by B3LYP-D4 in C-PCM water, in PySCF, 3 runs (27 atoms): 353 to 521 s each on 8 vCPUs (AMD EPYC).", "vibrations by B3LYP-D4 in C-PCM water, in PySCF, 7 runs (14 to 27 atoms): 118 to 1,036 s each on 16 vCPUs (AMD EPYC, Intel Xeon).", "search by a learned potential (OrbMol-v2) plus a model of solvation, 3 runs (13 to 15 atoms): 19 to 147 s each on 16 vCPUs (AMD EPYC).", "relaxation of the lowest candidates by B3LYP-D4 in C-PCM water, in PySCF, 5 runs (3 to 15 atoms): 17 to 177 s each on 4 vCPUs (AMD EPYC).", "vibrations by B3LYP-D4 in C-PCM water, in PySCF, 3 runs (3 to 13 atoms): 7 to 184 s each on 4 vCPUs (AMD EPYC, Intel Xeon).", "search by a learned potential (OrbMol-v2) plus a model of solvation, 2 runs (3 to 4 atoms): 10 to 60 s each on 4 vCPUs (AMD EPYC).", "def2-TZVPD single points in PySCF, in four functionals in SMD water, and in ωB97M-V also in C-PCM and a vacuum, 10 runs (3 to 27 atoms): 18 to 1,303 s each on 4 vCPUs (AMD EPYC, Intel Xeon)."]}